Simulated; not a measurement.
{"series": "Pairs of a vacancy of Se with a defect on a site of Zn in zinc-blende ZnSe, at the charge -1", "what_changes": "the partner", "about": "These values are gathered from the members' own records, and the series may have further members that aren't given here. A pair of members is compared in the methods that have both. The methods disagree on it if two put it in opposite orders, each by more than any stated margin, and it's otherwise too close to tell if one is within that margin. Signs are counted likewise. A percentage is null where the mean size is within the margin. Agreement between methods doesn't show that they're right.", "quantities": [{"quantity": "the relaxation volume with the Fermi level tied to the valence band's edge, in Å³", "methods_and_checks": ["Plane-wave PAW DFT, from supercells' stresses, with each method on its own lattice. Against measurements, and as a share of their mean size, HSE06 missed the volumes of 12 dopants in Si, Ge, GaAs and diamond by 20% on average, the pressure shifts of 16 levels in Si, Ge, GaAs and InP by 19%, and the traceless dipoles of 6 defects in Si and diamond by 26%, with every clear sign right. Most of those levels' shifts are largely the band's own. No other host was checked, and so no oxide or nitride."], "members": [{"member": "In on a site of Zn", "HSE06": -14.1, "DD-r²SCAN": -15.3, "r²SCAN": -15.9}, {"member": "Li on a site of Zn", "HSE06": -17.8, "DD-r²SCAN": -18.7, "r²SCAN": -19.6}], "agreement": {"margin": 0.7, "all methods": {"on_each_member's_sign": {"agree": 2, "disagree": 0}, "on_each_pair's_order": {"agree": 1, "disagree": 0}}, "DD-r²SCAN against HSE06": {"on_each_member's_sign": {"agree": 2, "disagree": 0}, "on_each_pair's_order": {"agree": 1, "disagree": 0}, "mean_difference": -1.05, "mean_absolute_difference_as_percent_of_the_mean_size": 6.6, "mean_absolute_difference_in_changes_between_members_as_percent_of_their_mean_size": 8.1}, "r²SCAN against HSE06": {"on_each_member's_sign": {"agree": 2, "disagree": 0}, "on_each_pair's_order": {"agree": 1, "disagree": 0}, "mean_difference": -1.8, "mean_absolute_difference_as_percent_of_the_mean_size": 11.3, "mean_absolute_difference_in_changes_between_members_as_percent_of_their_mean_size": 0.0}}}]}